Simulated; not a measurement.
{"formula": "Ce2UNpN4", "space_group": "P2/m", "property": "magnetic ground state among collinear orders", "method": {"name": "r²SCAN", "program": "dft", "known_error": "On compounds of Ce, Yb and the actinides in our tests, it told rightly whether a magnet has a net moment or is an antiferromagnet in 29 of 41, and gave moments to 30 of 43 that have no magnetic order."}, "notes": ["The moments are spins alone, and a site's is that within a sphere whose radius is about 0.4 of its atom's shortest bond.", "A label such as Ce1 counts that element's sites, in the structure's order.", "The values with spin–orbit coupling rest on a further run, with no atom moved and the spins started along c. All the others leave it out. A small change in Ce's spin doesn't show that the coupling matters little.", "r²SCAN leaves the 4f electron of trivalent Ce at the Fermi level, which can make an insulator a metal. A partly filled 4f shell has several states in r²SCAN, and a calculation can end in one that is up to 0.1 eV per atom above the lowest.", "A partly filled 5f shell has several states in r²SCAN, and a calculation can end in one that is up to 0.1 eV per atom above the lowest, with another gap and another ranking of the magnetic orders. In our tests, r²SCAN's volumes for metals with moments on uranium, plutonium or americium ran from 6% too small to 15% too large. In our tests against measurement, r²SCAN bound U₂N₃ too strongly, by 0.12 to 0.15 eV per atom, though it had UN's formation energy right.", "The moments on uranium and neptunium are the spins alone, without the orbital moment, which opposes the spin and is usually as large or larger. The real moments on uranium and neptunium, and their order, may be quite different, and in many such metals they vanish.", "DFT can miss strong correlation in the 5f bands of uranium and neptunium, so the real states at the Fermi level may be quite different.", "r²SCAN can give a metal moments that are too large, or that the real one lacks, and can choose the wrong order.", "The moment on Ce is the spin alone, without the orbital moment, which opposes the spin and is usually larger."], "caution": "Some of these results are doubtful; see the notes after them.", "structure": {"cell": {"a": 6.096, "b": 3.524, "c": 6.145, "beta": 109.25}, "sites": [["Ce", "1a", 0, 0, 0], ["Ce", "1e", 0.5, 0.5, 0], ["U", "1f", 0, 0.5, 0.5], ["Np", "1g", 0.5, 0, 0.5], ["N", "2m", 0.2319, 0, 0.7226], ["N", "2n", 0.2479, 0.5, 0.2745]], "relaxed_in": "r²SCAN", "starting_structure": "a calculated one from the Alexandria database"}, "values": {"magnetic_order": "antiferromagnetic", "kind_of_order_is_decided_in_this_method": false, "net_moment_μB_per_formula_unit": 0.0, "site_moments_μB": {"Ce1": [0.57, -0.57], "Ce2": [0.63, -0.63], "U": [1.28, -1.28], "Np": [2.85, -2.85], "N1": [0.07, -0.07], "N2": [0.08, -0.08]}, "with_spin_orbit": {"sizes_of_spin_moments_μB": {"Ce": 0.55, "U": 1.07, "Np": 2.65}}, "without_it_on_the_same_k_points": {"sizes_of_spin_moments_μB": {"Ce": 0.6, "U": 1.28, "Np": 2.85}}, "list_of_orders": [{"order": "the ground state's order (spins opposed in none of the Np–U pairs at 3.51 Å, all of the U–U pairs at 6.14 Å, all of the Ce1–Ce2 pairs at 3.51 Å and half of the Ce1–U pairs at 3.54 Å)", "energy_meV_per_magnetic_atom": 0.0}, {"order": "spins opposed in none of the Np–U pairs at 3.51 Å, none of the U–U pairs at 6.14 Å, all of the Ce1–Ce2 pairs at 3.51 Å and all of the Ce1–U pairs at 3.54 Å", "energy_meV_per_magnetic_atom": 0}, {"order": "spins opposed in half of the Np–U pairs at 3.51 Å, none of the U–U pairs at 6.14 Å, half of the Ce1–Ce2 pairs at 3.51 Å and all of the Ce1–U pairs at 3.54 Å", "energy_meV_per_magnetic_atom": 3.4}, {"order": "Ce opposed to U and Np (spins opposed in none of the Np–U pairs at 3.51 Å, none of the U–U pairs at 6.14 Å, none of the Ce1–Ce2 pairs at 3.51 Å and all of the Ce1–U pairs at 3.54 Å)", "energy_meV_per_magnetic_atom": 6.2}, {"order": "Ce and Np opposed to U (spins opposed in all of the Np–U pairs at 3.51 Å, none of the U–U pairs at 6.14 Å, none of the Ce1–Ce2 pairs at 3.51 Å and all of the Ce1–U pairs at 3.54 Å)", "energy_meV_per_magnetic_atom": 6.9}]}, "ground_state": {"method": "r²SCAN", "program": "dft", "energy_above_hull_meV_per_atom": 0}, "notes_on_the_results": {"notes": ["By their coarse meshes of k-points, the list's energies can be several meV off.", "The magnetic order is undecided, since the lowest states are too close to rank with confidence. One of them has a net moment of 4.4 μB per formula unit, and the values are for another. U and Np spins are parallel out to 6.10 Å, and opposed in all of the Np–Np pairs at 6.15 Å and in all of the U–U pairs at 6.15 Å. Ce spins are opposed in all of the Ce1–Ce2 pairs at 3.52 Å and in none of the Ce1–Ce1 pairs at 3.52 Å.", "This is the lowest state found from 30 collinear starts. The list's distances and energies, per Ce or U or Np atom, are from rougher runs with fewer k-points, on the structure relaxed from parallel spins. With the two compared states relaxed and with the full k-points, this state lies 1.4 meV per Ce or U or Np atom below the state that parallel spins led to. Some spins of a parallel start turned over by themselves, so there is no relaxed parallel state to compare with. The list leaves out further states, from +3.9 up."]}}